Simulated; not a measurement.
{"formula": "Zr3Co2IrGa3", "space_group": "P-62m", "property": "magnetocrystalline anisotropy and orbital moments", "method": {"name": "r²SCAN with spin–orbit coupling, in the projected form, by second variation, summed by tetrahedra, without the spins' canting", "program": "dft", "known_error": "On 20 ferromagnetic metals in our tests, given their measured structures and orders, it had the measured easy direction for 16 and the anisotropy constant within a factor of two for 10, but another order can reverse its sign. r²SCAN has no unique form for spins that can tilt. On 60 random magnets with small cells, in the DFT code but with smearing, older PAW data and coarser k-meshes, the spin–orbit part in its multicollinear form, which we trust less, differed from the projected form's by a median of 21%, and had the other sign for 6."}, "notes": ["With so heavy an element, second variation can be a third off a self-consistent result.", "The anisotropy is for 0 K, and includes the dipolar energy. We haven't tested the orbital moments against measurements.", "The remaining notes are on the crystal's structure and ground state.", "r²SCAN puts the magnetic metals Cr, Fe and Co too low in energy beside many of their compounds, so one that has been made can seem unstable, most of all where that element is among its competing phases.", "r²SCAN can give a metal moments that are too large, or that the real one lacks, and can choose the wrong order."], "values": {"anisotropy_constant_MJ_per_m3": 0.67, "anisotropy_energy_meV_per_magnetic_atom": 0.3, "easy_axis": "c", "direction_is_clear_of_the_k_point_error": true, "orbital_moments_μB": {"spins along c": {"Co": 0.043}, "spins along a": {"Co": 0.052}}}, "structure": {"cell": {"a": 7.037, "c": 3.387}, "sites": [["Zr", "3f", 0.4016, 0, 0], ["Co", "2d", "1/3", "2/3", 0.5], ["Ir", "1a", 0, 0, 0], ["Ga", "3g", 0.7253, 0, 0.5]], "relaxed_in": "r²SCAN", "starting_structure": "a calculated one from the Open Quantum Materials Database"}, "ground_state": {"method": "r²SCAN", "program": "dft", "energy_above_hull_meV_per_atom": 33, "magnetic_order": "antiferromagnetic"}, "notes_on_the_results": {"notes": ["In the calculated order, spins are parallel out to 3.39 Å, and opposed in all of the Co–Co pairs at 4.06 Å and in all at 5.29 Å. The real crystal's pattern can be another.", "Spin–orbit coupling is added to the collinear state by second variation. In r²SCAN the spin moments within atomic spheres are Co ±1.08 μB.", "The easy axis is c. Spins at right angles to it, along a, cost 0.304 meV per magnetic atom more, so K = 0.67 MJ/m³, to within about 0.06 from the k-points and how they are summed.", "In meV per magnetic atom, the energy along a less that along c is made of +0.265 from spin–orbit coupling in second variation with smearing, +0.035 from removing the smearing and +0.004 from the dipolar fields between the atoms (without a sample's shape). Half the change in each element's spin–orbit energy is Zr +0.053, Co +0.018, Ir +0.110, Ga −0.002. That splits what two elements cause together equally between them, and would add up to the first part if second order were exact.", "Orbital moments are means over a site's atoms, projected on orthogonalised (Löwdin) atomic orbitals, in second variation, and positive where parallel to the atom's spin.", "The dipolar part is summed over the spin density of the run without spin–orbit coupling. It leaves out each atom's field on itself, taking an atom to be all the points that lie nearest to it. With touching spheres as the atoms, it would be +0.003 meV per magnetic atom, in place of +0.004.", "In its projected form, r²SCAN sees the spin density only along the direction that is being tested, so a tilt of the spins away from that direction has no exchange field. Symmetry lets the spins cant when they lie along some of these directions. The projected form leaves out the energy of that canting, which can exceed the whole anisotropy, and reverse its sign.", "The finest k-mesh has 8,019 points. The directions' energies are summed on it by tetrahedra, which have no smearing but converge more slowly with the k-mesh. The density, the spin and orbital moments and the elements' shares have a Gaussian smearing of 0.1 eV. The PAW data and the cutoff, of 627 eV, are the defaults of the DFT code."]}, "run_times": {"this_property": ["r²SCAN single point (9 atoms, 297 k-points, spin-polarised): 54 s on 4 vCPUs (Intel Xeon).", "NumPy and SciPy, dipolar sum over the spin density: 6 s on 4 vCPUs (Intel Xeon).", "r²SCAN single point with force-theorem magnetic anisotropy, continued from the converged state, 2 runs (9 atoms, 297 k-points, spin-polarised): 5.4 min (2,376-point k-mesh for the non-self-consistent bands) and 11 min (8,019-point k-mesh for the non-self-consistent bands) on 4 vCPUs (Intel Xeon).", "Together these used 68 vCPU-minutes."]}}